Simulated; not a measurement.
{"formula": "Na2NpTi2S6", "space_group": "C2/m", "property": "Bader charges", "method": {"name": "r²SCAN, with Bader's analysis of the density", "program": "our DFT code", "known_error": "In our tests on over 100 crystals, our DFT code's and VASP's mean charges of an element differed by 0.01 e in the median, and by about 0.3 e at most, in perchlorates, where our DFT code's match a calculation with all the electrons."}, "notes": ["A Bader charge is not an oxidation state: in a salt it's usually smaller, and in an alloy it also counts how the atoms share the space.", "Our own script averages the atoms' charges, and gives any maximum of the density on a bond between two like atoms of a non-metal or metalloid to those atoms.", "Electrons between the atoms, as in an electride, count as an atom's unless the density has a maximum there.", "The values leave out spin–orbit coupling.", "The remaining notes are on the crystal's structure and ground state.", "A partly filled 5f shell has several states in r²SCAN, and a calculation can end in one that is up to 0.1 eV per atom above the lowest, with another gap and another ranking of the magnetic orders.", "The ground state's moments on neptunium are the spins alone, without the orbital moments that spin–orbit coupling brings. The real moments on neptunium, and their order, may be quite different, or they may vanish.", "r²SCAN puts the filled 5f levels of neptunium too high and the empty ones too low, which can close a gap, and then makes its magnetic order unreliable.", "r²SCAN can give a metal moments that are too large, or that the real one lacks, and can choose the wrong order."], "caution": "The crystal's structure or ground state is in some doubt; see the notes after the results.", "values": {"mean_charges_e": {"Na": 0.87, "Np": 1.94, "Ti": 1.77, "S": -1.2}, "mean_basin_volumes_Å3": {"Na": 9.4, "Np": 18.9, "Ti": 9.7, "S": 30.0}}, "structure": {"cell": {"a": 6.326, "b": 11.234, "c": 7.051, "beta": 108.03}, "sites": [["Na", "4g", 0, 0.1604, 0], ["Np", "2c", 0, 0, 0.5], ["Ti", "4h", 0, 0.3285, 0.5], ["S", "4i", 0.2897, 0, 0.2903], ["S", "8j", 0.2461, 0.1784, 0.7141]], "relaxed_in": "r²SCAN", "starting_structure": "a calculated one from the Alexandria database"}, "ground_state": {"method": "r²SCAN", "program": "our DFT code", "energy_above_hull_meV_per_atom": 49, "magnetic_order": "ferromagnetic", "kind_of_order_is_decided_in_this_method": false}, "notes_on_the_results": {"notes": ["The remaining notes are on the crystal's structure and ground state.", "The magnetic order is undecided, since the lowest states are too close to rank with confidence.", "The ground state's bands, in r²SCAN, touch or overlap only slightly, and that functional can close a real gap.", "Spin–orbit coupling takes the ground state's density of states at the Fermi level from 0.12 to 0.16 per eV per atom."]}, "run_times": {"this_property": ["Our DFT code, r²SCAN single point with Bader charges (11 atoms, 448 k-points, spin-polarised): 2.2 min on 16 vCPUs (Intel Xeon)."]}}